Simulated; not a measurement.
{"formula": "Rh2TiGe", "space_group": "I4/mmm", "property": "optical response and colour of a metal", "method": {"name": "r²SCAN", "program": "dft", "known_error": "In our tests on 21 metals, its reflectance near 633 nm missed the measured one by 4 percentage points in the median, but by 19 to 28 in copper, TiN and AuAl₂, and in an earlier test by 38 in VN."}, "notes": ["The spectrum is that of independent particles, without local fields or spin–orbit coupling. The free electrons' damping isn't calculated, but taken as 0.1 eV. The transitions between bands are smeared by 0.1 eV, and their lifetimes, which would smooth peaks and dips, are left out.", "A reflectance is a flat surface's at normal incidence, and the colour is that of its mirror reflection in daylight. They and ε are means over polarisations. The film is free-standing and has that mean ε, and the sunlight is AM1.5G. The sphere is far smaller than the wavelength, and a value for a range is a mean over photon energy.", "The lowest plasmon is taken as the first energy at which ε₁ rises through zero with an ε₂ under 2, or under 5 if that zero is sharp. The strongest peak of energy loss can lie far higher. Over 8 eV ε₁ often grazes zero, so the plasmon can be many eV wide, and another zero could have counted. Its energy hasn't been tested against measurement."], "structure": {"cell": {"a": 3.959, "c": 7.185}, "sites": [["Rh", "4d", 0, 0.5, 0.25], ["Ti", "2a", 0, 0, 0], ["Ge", "2b", 0, 0, 0.5]], "relaxed_in": "r²SCAN", "starting_structure": "a calculated one from the Open Quantum Materials Database"}, "values": {"unscreened_plasma_energy_of_free_electrons_eV": 3.02, "least_unscreened_plasma_energy_over_polarisations_eV": 1.99, "polarisation_of_plasmon_and_onset": "along c", "lowest_plasmon_eV": 14.29, "interband_onset_eV": null, "reflectance_percent": {"450 nm": 56, "550 nm": 52, "633 nm": 53, "650 nm": 52}, "permittivity_at_633_nm": {"ε1": 18, "ε2": 24}, "interband_ε2": {"0.5 eV": 38, "0.75 eV": 26, "1 eV": 18, "1.25 eV": 23, "1.5 eV": 22, "2 eV": 25, "3 eV": 28, "5 eV": 10}, "colour_CIELAB": {"L*": 78, "a*": 1, "b*": -2, "C*": 3}, "sunlight_absorbed_by_an_opaque_piece_percent": 47, "daylight_through_a_10_nm_film_percent": 17, "width_of_hyperbolic_range_eV": 0.0, "absorption_of_a_small_sphere_in_water_um2_per_um3": {"400 to 700 nm": 7.2, "700 to 1350 nm": 3.5}, "mean_interband_ε2_from_800_to_2500_nm": 24}, "ground_state": {"method": "r²SCAN", "program": "dft", "energy_above_hull_meV_per_atom": 0, "magnetic_order": "none"}, "notes_on_the_results": {"notes": ["The free electrons' plasma energy is 3.02 eV (2.0 across c and 4.4 along c). The plasmon is given for light polarised along c, where the crystal conducts best. That polarisation's ε₁ first rises through zero at 1.01 eV, but with an ε₂ of 20 that is too damped to count as a plasmon. The lowest zero that is sharp, or has little loss, is the plasmon at 14.29 eV.", "Up to 8 eV, the mean ε₂ of the transitions between bands has local peaks of 40 at 0.4 eV and 29 at 2.7 eV. For light polarised along c, the ε₂ of the transitions between bands is already over 1 at 0.3 eV, the lowest energy that is looked at, so no onset is given. A clear window, in which it stays under 1 just above the plasmon, is looked for only where the plasmon lies under 5 eV.", "At 633 nm, depending on the polarisation, it reflects 52% across c and 55% along c, a contrast of 3 points.", "The absorption of a small sphere of it in water has no strong, clear peak between 0.5 and 5 eV, but rises to 53 μm² per μm³ by 5 eV. The sphere's plasmon needs ε₁ near −3.5 and a small ε₂.", "From 0.3 eV, the lowest energy that is looked at, to 1.01 eV, ε₁ is negative for one polarisation and positive for another, and that is the widest of several such stretches. But to count as hyperbolic it has to be larger in size than ε₂ in both, and no such range is 0.05 eV wide. Within that stretch it comes nearest at 0.37 eV, where ε is 20 + 29i across c and −74 + 109i along c."]}, "run_times": {"this_property": ["r²SCAN single point with independent-particle optics (4 atoms, 1,024 k-points, 34 empty bands): 5.0 min on 4 vCPUs (AMD EPYC)."]}}